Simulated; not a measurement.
{"formula": "Ba2TiSe4", "space_group": "P2_1/m", "property": "Seebeck coefficient against doping and temperature", "of": {"carriers": "holes"}, "method": {"name": "Boltzmann equation at a constant relaxation time, on r²SCAN's bands with spin–orbit coupling and without rVV10", "program": "The DFT code and BoltzTraP2 26.3.1", "known_error": "In our only tests with gaps over 1 eV in r²SCAN, on three oxides and TiCoSb, whose gaps reach 2.2 eV, it fell short of all 14 measured coefficients, typically by a third. Our checks add no k-points between the lines that a note describes, so a value can occasionally be off by several times what they show, above all where many bands cross near an edge, as in a supercell."}, "notes": ["Each mass is that of one parabolic band with as many holes and the same conductivity or Seebeck coefficient.", "While one sign of carrier conducts, the coefficient depends on how the relaxation time changes with energy, and not on its length. The second set of values has scattering in proportion to the density of states, which in doped crystals missed measurements by more, nearly always falling short, and sometimes had the wrong sign.", "The highest power factor is sought among the dopings of 10¹⁷ to 10²¹ per cm³ that give the coefficient the carriers' own sign, and leave the Fermi level within 0.5 eV of the gap.", "Doping only moves the Fermi level in the static crystal's bands, which is crude at 10²¹ per cm³. Phonon drag and polarons are left out, and whether the crystal can be so doped or so heated isn't calculated.", "The remaining notes are on the crystal's structure and ground state.", "The gap in r²SCAN+rVV10 is typically 20 to 30% too narrow, by our tests."], "caution": "Some of these results are doubtful; see the notes after them.", "values": {"net_doping_per_cm3": [1e+18, 1e+19, 1e+20, 1e+21], "seebeck_coefficient_microvolt_per_K": {"300 K": [629, 431, 239, 68], "600 K": [698, 500, 302, 107], "900 K": [730, 532, 334, 135]}, "seebeck_coefficient_with_scattering_by_density_of_states_microvolt_per_K": {"300 K": [581, 384, 197, 56], "600 K": [666, 468, 272, 83], "900 K": [702, 503, 305, 107]}, "seebeck_coefficient_by_axis_microvolt_per_K": {"best conducting": {"300 K": [635, 437, 244, 71], "600 K": [703, 504, 307, 110], "900 K": [734, 535, 337, 137]}, "second": {"300 K": [606, 409, 218, 50], "600 K": [676, 478, 280, 85], "900 K": [711, 513, 315, 118]}, "third": {"300 K": [604, 407, 216, 44], "600 K": [676, 478, 280, 91], "900 K": [726, 528, 331, 148]}}, "conductivity_over_relaxation_time_1e18_per_ohm_m_s": {"300 K": [0.022, 0.22, 2.2, 20], "600 K": [0.02, 0.2, 1.9, 17], "900 K": [0.016, 0.16, 1.6, 14]}, "conductivity_over_relaxation_time_by_axis_1e18_per_ohm_m_s": {"best conducting": {"300 K": [0.053, 0.53, 5.3, 51], "600 K": [0.049, 0.49, 4.9, 44], "900 K": [0.041, 0.41, 4.1, 35]}, "second": {"300 K": [0.011, 0.11, 1.1, 7.7], "600 K": [0.0083, 0.083, 0.81, 6.1], "900 K": [0.0062, 0.062, 0.6, 4.7]}, "third": {"300 K": [0.0024, 0.024, 0.23, 1.6], "600 K": [0.0018, 0.018, 0.17, 1.3], "900 K": [0.0013, 0.013, 0.13, 1.1]}}, "fermi_level_below_the_valence_band_top_eV": {"300 K": [-0.12, -0.06, 0.0, 0.12], "600 K": [-0.3, -0.18, -0.06, 0.1], "900 K": [-0.51, -0.33, -0.14, 0.07]}, "conductivity_mass_in_electron_masses": {"300 K": [1.3, 1.3, 1.3, 1.4], "600 K": [1.4, 1.4, 1.4, 1.7], "900 K": [1.7, 1.7, 1.8, 2.1]}, "seebeck_mass_in_electron_masses": {"300 K": [2.9, 2.9, 2.9, 2.3], "600 K": [2.4, 2.4, 2.4, 2.0], "900 K": [2.1, 2.1, 2.1, 1.8]}, "highest_power_factor_over_relaxation_time_1e10_W_per_m_K2_s": {"300 K": 15, "600 K": 25, "900 K": 29}, "doping_at_that_power_factor_per_cm3": {"300 K": 3e+20, "600 K": 4e+20, "900 K": 5e+20}, "seebeck_coefficient_at_that_power_factor_microvolt_per_K": {"300 K": 153, "600 K": 178, "900 K": 188}, "gap_of_these_bands_eV": 2.15}, "structure": {"cell": {"a": 7.06, "b": 7.023, "c": 9.27, "beta": 109.28}, "sites": [["Ba", "2e", 0.2087, 0.25, 0.0408], ["Ba", "2e", 0.2935, 0.25, 0.5792], ["Ti", "2e", 0.791, 0.25, 0.2096], ["Se", "2e", 0.5793, 0.25, 0.3633], ["Se", "2e", 0.6269, 0.25, 0.9398], ["Se", "4f", 0.0157, 0.5088, 0.2754]], "relaxed_in": "r²SCAN+rVV10", "starting_structure": "a calculated one from the Alexandria database"}, "ground_state": {"method": "r²SCAN+rVV10", "program": "dft", "energy_above_hull_meV_per_atom": 0, "magnetic_order": "none"}, "notes_on_the_results": {"notes": ["The bands have a gap of 2.15 eV, against a gap of 2.17 eV without spin–orbit coupling.", "Within 0.3 eV of their top, the valence bands have maxima at a point near k = (0.43, 0, 0.23) (2 valleys) and at the zone-boundary point k = (0.5, 0, 0) (one valley, 0.05 eV lower). Here k is in the reciprocal axes of the conventional cell. Valleys with a barrier of under 15 meV between them count as one. Where two bands cross, the interpolation can make the crossing look like a valley.", "The sums count the calculated bands' states within 1.2 eV of the band edges, with BoltzTraP2's limit on the Fermi function's argument (fd._FD_XMAX) set to 60. For the second set, our script finds the mean squared velocity at each energy in bins of 0.005 meV, on up to eight randomly shifted k-meshes.", "BoltzTraP2 interpolated the bands from 562 k-points that symmetry leaves distinct, and misses further points near the edges by about 1 meV. The crystal's lattice planes lie up to 8.8 Å apart, so each k-point near a band edge was put on a line of 12 across the zone, at right angles to those planes. As a check, the sums were repeated with lines of half as many, and with a Fourier series that is smoother from one line to the next, each time with other random shifts. That changes the given tables of Seebeck coefficients and conductivities by 1% or less, with a coefficient's size taken as at least 86 μV/K and at most 500.", "The values without an axis are for grains of all orientations side by side. In so low a symmetry the axes are the conductivity's principal ones, which are found anew at each doping and temperature. It can conduct under 5% as well along the third as it does at best, so the coefficient there is of little use."]}, "run_times": {"this_property": ["r²SCAN single point (14 atoms, 24 k-points): 26 s on 4 vCPUs (AMD EPYC).", "r²SCAN single point (14 atoms, 96 k-points): 11 s on 16 vCPUs (AMD EPYC).", "r²SCAN single point with band energies, 3 runs (14 atoms, 24 k-points): from 11 s (bands at 30 k-points) to 17 s (bands at 76 k-points) on 16 vCPUs (AMD EPYC), summing to 41 s.", "r²SCAN+SOC single point with band energies, 3 runs (14 atoms, 24 k-points): from 45 s (bands at 33 k-points) to 96 s (bands at 176 k-points) on 16 vCPUs (AMD EPYC), summing to 3.5 min.", "r²SCAN+SOC single point with band energies, 2 runs (14 atoms, 24 k-points, bands at 140 k-points): 99 s to 2.1 min each on 16 vCPUs (Intel Xeon).", "BoltzTraP2, band interpolation and Boltzmann transport, 3 runs (14 atoms, 18 bands): from 20 s (562 irreducible k-points) to 25 s (421 irreducible k-points) on 4 vCPUs (AMD EPYC), summing to 69 s.", "BoltzTraP2, band interpolation and search for valleys (14 atoms, 18 bands, 288 irreducible k-points): 2 s on 4 vCPUs (AMD EPYC).", "Together these used 2.3 vCPU-hours."]}}